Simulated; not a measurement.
{"step": "Al(N(CH3)2)Cl* → Al(N(CH3)2)* + Cl*", "face": "NiAl(100)", "about": "Part of a network of reactions for the thermal atomic layer deposition of NiAl on itself. The slab was cut from the crystal at rev-vdW-DF2's lattice (a = 2.881 Å), and is 8.6 Å thick, with its lowest 57% of atoms held and Al outermost. In rev-vdW-DF2 its surface energy is 26% above that of the lowest face that was tried, (110), at chemical potentials midway between those of the film's equilibria with its two neighbouring solids. In rev-vdW-DF2's tests of this slab with Cl, CO and an adatom, a finer k-mesh than the energies' moved an energy of adsorption by up to 0.02 eV (1.4%), a wider cell (where the site was the same) by 0.007 eV (0.4%), and more held layers by 0.03 eV (1.9%), where the percentages are of those energies' mean size.", "method": "Plane-wave PAW DFT in our DFT code. rev-vdW-DF2 made the structures and vibrations, from starts that learned potentials proposed, and r²SCAN+rVV10, optB88-vdW and RPBE are single points on those structures. optB88-vdW is close kin to rev-vdW-DF2, so their agreement shows little, and RPBE has no dispersion, so it binds large fragments too weakly. A star marks what is adsorbed. Each fragment is alone in its cell on a clean face, where a film that grows is crowded and rough. Energies are electronic, with no zero-point energy unless they say so. The slab is Al48Ni36, with its lowest 48 atoms held, in a cell of 1.00 nm² by 27.5 Å, with a dipole correction. Its k-mesh is 2×2 shifted for structures and 3×3 shifted for energies, which are extrapolated from a Gaussian smearing of 0.2 eV. Each energy had a search for lower electronic states. rev-vdW-DF2's also tested for a magnet, and the other methods have spin only where it found one. Wavenumbers are with the slab held still, so by the reduced mass the stretch of a bond to one of its atoms is too low, by up to about half where that atom is much the lighter. Reactants and products are each at their lowest found, and apart, from runs that aren't among those timed here. Atoms count as bonded within 1.22 times the sum of their covalent radii plus 0.1 Å, and hollows of different stacking aren't told apart.", "search": "The learned potential PET-MAD began 18 scans and 40 guesses with the bonds half made, and refined the lowest, which it also tried at 24 other places. Another learned potential climbed from 32 copies of the lowest tops. DFT tried 3 of the lowest paths, and a lower one may exist. Moves between sites and conformers are taken to be faster than the step. One calculator jumped between all these structures, which is the likely cause of any warning on its trajectory's energy.", "known_errors": ["Against 15 barriers of small molecules on Ru, Rh, Ir and NiAl, derived from measurements (three are those of functionals that match molecular beams, one of them RPBE), the mean absolute error was 0.41 eV (46% of the mean size) in rev-vdW-DF2, 0.50 (55%) in r²SCAN+rVV10, 0.35 (39%) in optB88-vdW and 0.16 (18%) in RPBE. On average rev-vdW-DF2 put the 7 from the gas 0.56 eV (77%) too low, the 5 splittings on the surface 0.29 eV (31%) too low and the 3 recombinations 0.28 eV (22%) too high. In rev-vdW-DF2, 29 differences between them of over 0.2 eV (0.87 on average) were 58% off, and 86% had the right sign. So rev-vdW-DF2 missed our pass mark (0.2 eV and 25%, with differences under 50% off and 85% right in sign). RPBE met it. Trends between faces are barely tested. No measured case had a halogen, a precursor or a large ligand, or was on Mo or a silicide.", "In all 26 whole reactions that were checked against tabulated enthalpies (of metal halides, carbonyls and RuO₄), all four methods put the way from the gaseous precursor to the film too far uphill, by a mean 1.6 to 1.9 eV a molecule (47% to 57% of the mean size). Their spread doesn't show this error, and how it's shared among the steps is unknown.", "A random 162 steps were searched again on PET-MAD alone, about three times as hard and from another seed. In rev-vdW-DF2 its top was over 0.1 eV lower (about 14% of a typical barrier) in 24, and that much higher in 11. Only 10 of the lower ones were converged saddles that lead to the products, and those were at most 0.5 eV lower.", "As a test of the program alone, VASP made r²SCAN+rVV10 single points on the same structures for 1099 steps of smaller fragments without spin. Its barriers differed from our DFT code's by a mean 0.004 eV (0.6% of their mean size), and by at most 0.03."], "outcome": "The top is a saddle that was converged on DFT's forces, with a negative curvature along its mode. DFT relaxations from its two sides gave the structures before and after it. Those could stop at 0.05 eV/Å, so either may be a shelf and no true minimum.", "top_above_the_reactants_eV": {"rev-vdW-DF2": 0.5, "r²SCAN+rVV10": 0.58, "optB88-vdW": 0.51, "RPBE": 0.75, "range": "0.25 eV, 43% of their mean size (0.08 eV without RPBE)"}, "reaction_energy_eV": {"rev-vdW-DF2": -0.03, "r²SCAN+rVV10": -0.05, "optB88-vdW": 0.01, "RPBE": 0.15, "range": "0.20 eV, of values near zero (0.06 eV without RPBE)", "signs": "differ, but only by RPBE's"}, "rates": {"about": "By transition-state theory, at kT/h over the highest in free energy of the top and the two sides, with no tunnelling, diffusion or count of equivalent paths. Where two fragments meet, a constant is per site, and is to be multiplied by both coverages. The adsorbate's atoms vibrate harmonically on a rigid slab, with imaginary modes and those under 50 cm⁻¹ raised to that, which understates the entropy of what is loosely bound.", "°C": [200, 300, 400], "forward": {"rev-vdW-DF2_zero_point_change_to_the_top_eV": -0.01, "rev-vdW-DF2_prefactor_over_the_top_at_300_°C_per_s": "1.0e+12", "log10_rate_constant_per_s": {"rev-vdW-DF2": [6.9, 7.8, 8.4], "r²SCAN+rVV10": [5.9, 7.0, 7.8], "optB88-vdW": [6.7, 7.6, 8.3], "RPBE": [4.2, 5.6, 6.5], "range": [2.7, 2.2, 1.9], "range_without_RPBE": [1.0, 0.8, 0.6]}}, "backward": {"rev-vdW-DF2_zero_point_change_to_the_top_eV": 0.0, "rev-vdW-DF2_prefactor_over_the_top_at_300_°C_per_s": "2.1e+12", "log10_rate_constant_per_s": {"rev-vdW-DF2": [6.7, 7.7, 8.4], "r²SCAN+rVV10": [5.5, 6.7, 7.5], "optB88-vdW": [7.0, 7.9, 8.6], "RPBE": [5.9, 7.0, 7.8], "range": [1.5, 1.2, 1.1], "range_without_RPBE": [1.5, 1.2, 1.1]}}}, "in_rev-vdW-DF2": {"apart": {"Al(N(CH3)2)Cl*": "Al to 4 Al; N to 1 Al", "Al(N(CH3)2)*": "Al to 4 Al; N to 1 Al", "Cl*": "Cl to 2 Al"}, "along_the_path": {"before": {"eV_against_the_top_on_the_structures_mesh": -0.07, "parting_Al1–Cl11_Å": 2.45, "bonded": "Al to 4 Al; N to 1 Al; Cl to 1 Al"}, "top": {"eV_against_the_top_on_the_structures_mesh": 0.0, "parting_Al1–Cl11_Å": 3.09, "bonded": "Al to 4 Al; N to 1 Al; Cl to 1 Al"}, "after": {"eV_against_the_top_on_the_structures_mesh": -0.47, "parting_Al1–Cl11_Å": 4.7, "bonded": "Al to 4 Al; N to 1 Al; Cl to 1 Al"}}, "at_the_top": {"bonds_to_the_slab_Å": {"Al1–Al(s)": [2.54, 2.6, 2.83, 3.01], "N6–Al(s)": [2.01], "Cl11–Al(s)": [2.28]}, "own_bonds_Å": {"Al1–N6": 2.03, "C2–N6": 1.49, "N6–C7": 1.49}, "bader_charge_e": "not given, as its basins were doubtful", "work_function_eV": {"clean": 4.22, "with_it": 3.88}, "largest_move_of_a_slab_atom_Å": 0.2, "wavenumbers_cm-1": "53i 79 108 128 154 183 210 216 238 249 274 291 346 422 490 877 1002 1073 1082 1129 1194 1379 1406 1416 1428 1435 1447 2889 2901 2946 2957 2999 3053", "structure_Å": "Al1 0.00 0.00 1.77; C2 2.26 1.37 2.87; H3 1.96 1.27 3.93; H4 1.70 2.19 2.41; H5 3.34 1.61 2.83; N6 1.99 0.09 2.14; C7 2.74 -0.96 2.88; H8 2.67 -1.92 2.37; H9 3.80 -0.67 2.96; H10 2.33 -1.08 3.90; Cl11 0.34 -3.04 2.21; Al(s) -0.14 1.86 0.05; Al(s) 2.32 0.13 0.16; Al(s) -1.80 -0.77 0.06; Al(s) 0.63 -2.38 0.04"}}, "run_times": ["a search for a fragment's poses with the learned potential PET-MAD (95 atoms): 714 s on 16 vCPUs (AMD EPYC).", "a search for a step's saddles with the learned potential PET-MAD (95 atoms): 992 s on 16 vCPUs (AMD EPYC).", "rev-vdW-DF2 search for a saddle and its ends in our DFT code, with the learned potential PET-MAD choosing the steps, 2 runs (95 atoms): 853 to 1,762 s each on 16 vCPUs (Intel Xeon).", "rev-vdW-DF2 relaxation of a slab in our DFT code (84 atoms): 53 s on 16 vCPUs (Intel Xeon).", "rev-vdW-DF2 single point on a slab in our DFT code, with a search for lower electronic states, 3 runs (84 to 95 atoms): 37 to 359 s each on 16 vCPUs (AMD EPYC, Intel Xeon).", "r²SCAN+rVV10 single point on a slab in our DFT code, with a search for lower electronic states, 2 runs (84 to 95 atoms): 123 to 130 s each on 16 vCPUs (AMD EPYC).", "optB88-vdW single point on a slab in our DFT code, with a search for lower electronic states, 2 runs (84 to 95 atoms): 73 to 153 s each on 16 vCPUs (Intel Xeon).", "RPBE single point on a slab in our DFT code, with a search for lower electronic states, 2 runs (84 to 95 atoms): 44 to 131 s each on 16 vCPUs (Intel Xeon).", "searches for saddles and their ends with a learned potential, and not DFT (95 atoms): 21 s on one shared H100.", "rev-vdW-DF2 force constants of an adsorbate by finite differences in our DFT code, 2 runs (95 atoms): 522 to 851 s each on 16 vCPUs (AMD EPYC, Intel Xeon)."]}